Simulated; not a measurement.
{"formula": "SrAl2Sb2O7", "space_group": "R32", "property": "lattice thermal conductivity", "of": {"temperature_K": 600}, "method": {"name": "the phonons' Boltzmann equation with three-phonon, four-phonon and isotope scattering, and wave-like tunnelling between branches, on forces from r²SCAN", "program": "The DFT code, phono3py 4.13 and FourPhonon 1.3, with our own scripts for the force constants", "known_error": "In our test of r²SCAN near 300 K on 44 crystals that are bonded in three dimensions, it lay typically 13% above single crystals' measured values and 50% above polycrystals', and one in ten was off by a factor of 2."}, "notes": ["The crystal is taken as perfectly ordered, and any mixing of its elements on one kind of site, as in a solid solution, would usually lower the conductivity, and greatly if their masses differ widely.", "The conductivity is a mean over directions, for the perfect lattice as it is at 0 K, whether or not that survives to this temperature.", "The force constants were fitted to the forces in 118 randomly displaced supercells, with Born charges found by perturbation theory with r²SCAN.", "The strongest bonds set the cubic forces' share, which says little of a loosely held atom.", "The carriers' medians are weighted by the heat that each mode carries, and that of the free path needn't be the product of the other two. These medians follow whichever modes still carry the heat, so more scattering can raise them.", "Branches are counted from the lowest at each wavevector.", "The phonons' mesh has 729 wavevectors, and a listed mode's share of the heat is that of all its equivalent wavevectors together. The modes nearest Γ also stand for the longer waves that the mesh misses, so their shares, and those of the lowest frequencies, depend on the mesh. The four-phonon rates are sampled at random, so the lifetime and share of a mode that is scattered mostly that way can be far off.", "Tunnelling between branches is in the conductivity, and is left out of the shares of the heat and of the medians.", "An element's sites are numbered in the order in which the structure lists them.", "Wavevectors q are in the reciprocal axes of the conventional cell.", "The values leave out spin–orbit coupling.", "The remaining notes are on the crystal's structure and ground state.", "The gap in r²SCAN is typically 20 to 30% too narrow, by our tests."], "structure": {"cell": {"a": 5.36, "c": 23.355}, "sites": [["Sr", "3a", 0, 0, 0], ["Al", "6c", 0, 0, 0.4263], ["Sb", "6c", 0, 0, 0.2214], ["O", "3b", 0, 0, 0.5], ["O", "18f", -0.0002, 0.613, 0.0672]], "relaxed_in": "r²SCAN", "starting_structure": "a calculated one, made by putting other elements into a structure from the Materials Project or the Crystallography Open Database and relaxing it with the learned potential PET-OMat"}, "values": {"conductivity_W_per_m_K": 2.0, "conductivity_by_axis_W_per_m_K": {"a": 2.2, "b": 2.2, "c": 1.7}, "isotopically_pure_conductivity_W_per_m_K": 2.0, "conductivity_in_100_nm_grains_W_per_m_K": 1.7, "conductivity_by_axis_within_one_100_nm_grain_W_per_m_K": {"a": 1.8, "b": 1.8, "c": 1.4}, "frequency_below_which_heat_is_carried_in_100_nm_grains_cm-1": {"50%": 58, "90%": 229}, "percent_of_heat_by_the_lowest_three_branches_in_100_nm_grains": 65, "lattice_thermal_diffusivity_mm2_per_s": 0.87, "isochoric_heat_capacity_MJ_per_m3_K": 2.34, "heat_carriers": {"median_free_path_nm": 12, "median_speed_km_per_s": 2.4, "median_lifetime_ps": 5.1, "percent_of_heat_capacity_that_carries_half_the_heat": 1.0}, "frequency_below_which_heat_is_carried_cm-1": {"50%": 49, "90%": 162}, "percent_of_heat_by_frequency_cm-1": {"0 to 50": 51, "50 to 100": 34, "100 to 150": 4, "150 to 200": 2, "200 to 250": 1, "250 to 300": 1, "300 to 350": 1, "350 to 400": 1, "over 400": 5}, "percent_of_heat_by_branch": {"1": 20, "2": 30, "3": 20, "4": 6, "5": 8, "6": 2, "7 to 36": 13}, "modes_that_carry_the_most_heat": [{"branch": 3, "at": "q = (1/9, 0, 0)", "equivalent_wavevectors": 6, "frequency_cm-1": 42, "speed_km_per_s": 5.0, "lifetime_ps": 11, "percent_of_heat": 5.9}, {"branch": 2, "at": "q = (1/9, 0, 0)", "equivalent_wavevectors": 6, "frequency_cm-1": 23, "speed_km_per_s": 2.8, "lifetime_ps": 31, "percent_of_heat": 5.2}, {"branch": 3, "at": "q = (0, 1/9, 1/3)", "equivalent_wavevectors": 6, "frequency_cm-1": 44, "speed_km_per_s": 4.7, "lifetime_ps": 9.1, "percent_of_heat": 3.5}, {"branch": 3, "at": "q = (1/9, 0, 1/3)", "equivalent_wavevectors": 6, "frequency_cm-1": 44, "speed_km_per_s": 4.6, "lifetime_ps": 6.9, "percent_of_heat": 2.5}, {"branch": 2, "at": "q = (1/9, 0, 1/3)", "equivalent_wavevectors": 6, "frequency_cm-1": 25, "speed_km_per_s": 3.1, "lifetime_ps": 13, "percent_of_heat": 2.2}, {"branch": 1, "at": "q = (1/9, 0, 1/3)", "equivalent_wavevectors": 6, "frequency_cm-1": 24, "speed_km_per_s": 2.6, "lifetime_ps": 18, "percent_of_heat": 2.1}, {"branch": 2, "at": "q = (0, 1/9, 1/3)", "equivalent_wavevectors": 6, "frequency_cm-1": 26, "speed_km_per_s": 3.2, "lifetime_ps": 11, "percent_of_heat": 1.9}, {"branch": 1, "at": "q = (0, 1/9, 1/3)", "equivalent_wavevectors": 6, "frequency_cm-1": 25, "speed_km_per_s": 2.7, "lifetime_ps": 14, "percent_of_heat": 1.8}], "heat_capacity_weighted_anharmonic_linewidth_percent_of_frequency": 3.9, "cubic_forces_at_classical_thermal_displacements_percent_of_harmonic": 23, "four_phonon_percent_of_heat_carrying_phonons_scattering": 18, "tunnelling_percent_of_conductivity": 16}, "ground_state": {"method": "r²SCAN", "program": "dft", "energy_above_hull_meV_per_atom": 25, "magnetic_order": "none"}, "notes_on_the_results": {"notes": ["The conductivity would be 20% higher without four-phonon scattering, and unchanged in the relaxation-time approximation.", "Our own correction for the longest sound waves, which phono3py's mesh samples poorly, gives 11% of the conductivity.", "The grains' walls are taken to scatter every phonon. The conductivity in grains includes 0.32 W/(m K) of tunnelling, which was calculated again with the walls' scattering added to the modes' widths. The values by axis within one grain include tunnelling.", "Tunnelling isn't calculated again for the mean values without four-phonon scattering and with one isotope of each element, but is held at 0.31 W/(m K).", "By the fitted force constants, the lowest optical mode at Γ is 53 cm⁻¹, moving the atoms mostly perpendicular to c, with 60% of its kinetic energy on Sb and 30% on O (29% on O2); and the lowest mode of the waves that double the cell, at q = (0, 0, 3/2), is 33 cm⁻¹, moving the atoms mostly perpendicular to c, with 58% of its kinetic energy on Sb, 23% on O (23% on O2) and 11% on Sr. Under 40 cm⁻¹ the fit can be off by tens of cm⁻¹, and can hide a weak instability. A mode can be low because its atoms are heavy, so these shares needn't show which atom is held most loosely.", "A separate calculation of its harmonic spectrum, by frozen waves, found no imaginary mode at its own wavevectors."]}, "run_times": {"this_property": ["Drawing of randomly displaced supercells: 2 s on 4 vCPUs (AMD EPYC).", "r²SCAN single point, 62 runs: from 12 s (36 atoms, 6 k-points) to 28 s (60 atoms, 4 k-points) on 4 vCPUs (AMD EPYC), summing to 21 min.", "r²SCAN single point, 60 runs: from 5 s (60 atoms, 6 k-points) to 16 s (60 atoms, 2×2×2 k-mesh) on 16 vCPUs, summing to 10 min.", "r²SCAN DFPT permittivity and Born charges with their ground state (12 atoms, 49 k-points, further k-points of its own for the field's response): 13 s on 4 vCPUs (Intel Xeon 6975P-C).", "phono3py and FourPhonon, phonon Boltzmann transport with three-phonon scattering and randomly sampled four-phonon processes, after a fit of force constants to given forces (12 atoms, 729 three-phonon q-points): 4.0 min on 16 vCPUs (AMD EPYC).", "Together these used 5.1 vCPU-hours."]}}